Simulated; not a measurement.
{"formula": "KAgTeF6", "space_group": "P3", "property": "relaxed structure and formation energy", "method": {"name": "r²SCAN", "program": "dft", "known_error": "On oxides and halides in our tests, it missed measured formation enthalpies by 0.07 eV per atom and volumes by 1% on average. Its competing phases and elements may have used any of our builds. Put on one zero, their energies agreed within 0.13 meV per atom in nine of ten, but about one magnetic run in fifty ended in another state."}, "notes": ["A learned potential took the relaxation's first steps, and DFT finished it. No distortion of lower symmetry was looked for, except any that an order of spins or orbitals brings, so the crystal may be unstable against one.", "The values with spin–orbit coupling rest on a further run, with no atom moved. All the others leave it out.", "The hull is built from a list of measured and predicted phases of these elements, in the same method. Most of those were relaxed by a learned potential and then loosely by DFT, which in a few left the potential's cell as it was.", "In our tests the cohesive energies of 22 transition metals missed by 0.4 eV per atom on average, and a compound carries its elements' errors in proportion.", "A label such as F1 counts that element's sites, in the structure's order.", "The formation energy is relative to bcc K, fcc Ag, trigonal Te and F₂ molecules.", "Our list of phases has no other structure of this formula, so none was compared.", "r²SCAN puts Cu's and Ag's filled d levels too high, so such a compound's gap is typically 1 to 2 eV too narrow, and can close.", "With spin–orbit coupling a gap in r²SCAN is usually too narrow, so it needn't be nearer the real one than the gap without."], "structure": {"cell": {"a": 6.267, "c": 4.123}, "sites": [["K", "1a", 0, 0, 0], ["Ag", "1b", "1/3", "2/3", 0.4926], ["Te", "1c", "2/3", "1/3", 0.3958], ["F", "3d", 0.3031, 0.0188, 0.5145], ["F", "3d", 0.4561, 0.3773, 0.0867]], "relaxed_in": "r²SCAN", "before_relaxation": {"source": "a calculated one from the Alexandria database", "space_group": "P3", "cell": {"a": 6.375, "c": 4.37}, "sites": [["K", "1a", 0, 0, 0], ["Ag", "1b", "1/3", "2/3", 0.4972], ["Te", "1c", "2/3", "1/3", 0.402], ["F", "3d", 0.3138, 0.0241, 0.536], ["F", "3d", 0.4524, 0.3735, 0.1086]]}}, "values": {"formation_energy_eV_per_atom": -2.212, "energy_above_hull_meV_per_atom": 49, "cohesive_energy_eV_per_atom": 3.46, "band_gap_eV": 3.96, "gap_is_direct": false, "least_direct_gap_eV": 4.06, "density_g_per_cm3": 4.6, "volume_Å3_per_atom": 15.58, "magnetic_order": "none", "formation_energy_with_spin_orbit_eV_per_atom": -2.202, "band_gap_with_spin_orbit_eV": 3.78, "least_direct_gap_with_spin_orbit_eV": 3.88, "dimensions_of_bonding": 3, "is_polar": true, "nearest_neighbours_Å": {"Te–F": 1.95, "Ag–F": 2.31, "K–F": 2.67}, "neighbours": {"K": "9 F (3 at 2.67, 3 at 2.72 and 3 at 2.81 Å)", "Ag": "6 F (3 at 2.31 and 3 at 2.84 Å) [3 more F at 3.36 Å]", "Te": "6 F (3 at 1.95 and 3 at 2.20 Å)", "F1": "1 Te at 2.20 Å, 1 Ag at 2.31 Å (Te–F–Ag 108°) and 2 K at 2.72 and 2.81 Å", "F2": "1 Te at 1.95 Å, 1 K at 2.67 Å and 1 Ag at 2.84 Å"}, "lowest_mixture_of_other_formulas": [{"formula": "KTeF5", "space_group": "Pbcm", "share_of_atoms": 0.778, "formation_energy_eV_per_atom": -2.576, "structure_is_from": "the Materials Project"}, {"formula": "AgF", "space_group": "P6_3/mmc", "share_of_atoms": 0.222, "formation_energy_eV_per_atom": -1.159, "structure_is_from": "our own calculations"}], "energy_above_that_mixture_meV_per_atom": 49}, "notes_on_the_results": {"notes": ["Through its 6 F, Ag shares edges with 3 Te. Through its 6 F, Te shares edges with 3 Ag. That count leaves out K.", "The AgF in the mixture lies 20 meV per atom below a measured form, which is in space group Fm-3m (COD 9008598).", "No moments survive from a start with parallel spins.", "The band gap is indirect, from L to M. The least direct gap lies at M."]}, "run_times": {"relaxation_and_ground_state": ["The learned potential PET-MAD, first guess at the structure, which DFT may not use (9 atoms): 9 s on 4 vCPUs (AMD EPYC).", "r²SCAN single point, 3 runs (9 atoms): from 11 s (48 k-points) to 18 s (252 k-points) on 4 vCPUs (Intel Xeon), summing to 44 s.", "r²SCAN relaxation (9 atoms, 72 k-points, 8 steps): 18 s on 4 vCPUs (Intel Xeon).", "r²SCAN single point with band energies, 2 runs (9 atoms, 72 k-points): 17 s (bands at 14 k-points) and 20 s (bands at 75 k-points) on 4 vCPUs (Intel Xeon).", "r²SCAN+SOC single point with band energies (9 atoms, 48 k-points, bands at 10 k-points): 21 s on 4 vCPUs (Intel Xeon).", "r²SCAN+SOC single point with band energies (9 atoms, 48 k-points, with a search for the band edges over many further k-points): 15 s on 16 vCPUs (Intel Xeon).", "Together these used 13 vCPU-minutes."]}}